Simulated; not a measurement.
{"formula": "Ba6BiI5", "space_group": "C2/m", "property": "electric field gradients and quadrupole couplings", "method": {"name": "r²SCAN+rVV10", "program": "dft", "known_error": "In our tests on 74 crystals, 83 quadrupole couplings of various elements lay typically 10% from the measured ones, and within 25% four times in five, though small ones can be far off."}, "notes": ["Spin–orbit coupling is left out, which can move the gradients at and beside Bi and I. In our tests it moved some heavy elements' by next to nothing, and Bi's in Bi₂Se₃ by over half."], "caution": "Some of these results are doubtful; see the notes after them.", "structure": {"cell": {"a": 8.55, "b": 14.795, "c": 8.543, "beta": 109.43}, "sites": [["Ba", "4i", 0.2441, 0, 0.7529], ["Ba", "8j", 0.2446, 0.1632, 0.2442], ["Bi", "2a", 0, 0, 0], ["I", "2d", 0, 0.5, 0.5], ["I", "4g", 0, 0.3336, 0], ["I", "4h", 0, 0.1688, 0.5]], "relaxed_in": "r²SCAN+rVV10", "starting_structure": "a calculated one from the Alexandria database"}, "values": {"sites": null}, "ground_state": {"method": "r²SCAN+rVV10", "program": "dft", "energy_above_hull_meV_per_atom": 1, "magnetic_order": "none"}, "notes_on_the_results": {"notes": ["The gradients are for atoms at rest. Vzz is the tensor's principal value of largest size, in 10²¹ V/m², and η its asymmetry. C_Q is the size of eQVzz/h, for ²⁰⁹Bi, which has spin 9/2 and Q = −422 mb (arXiv:2503.19488). A site's number counts its element's sites in the structure's order. None is given as a value, since a gradient at Bi didn't settle.", "The gradient at Bi didn't settle, since its Vzz of about +1.12 changes by 0.38 on a coarser mesh of k-points.", "Vzz at other sites: Ba1 −5.62, Ba2 −5.64, I1 −2.45, I2 +2.21, I3 −1.71.", "At another element's site that isn't called unsure, a coarser mesh of k-points may change the gradient by up to a quarter, or by 0.04 × 10²¹ V/m² where it is small."]}, "run_times": {"this_property": ["r²SCAN+rVV10 single point with electric field gradients, 2 runs (12 atoms, 800 eV cutoff): 31 s (192 k-points) and 1.7 min (448 k-points) on 16 vCPUs."]}}